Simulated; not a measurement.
{"formula": "FePt5As", "space_group": "P4/mmm", "property": "electric field gradients and quadrupole couplings", "method": {"name": "r²SCAN", "program": "dft", "known_error": "In our tests on 74 crystals, none a known magnet or with a U, 83 quadrupole couplings lay typically 10% from the measured ones, but small ones can be far off, and in four salts with nearly degenerate d orbitals Fe's Mössbauer splittings were mostly 1.6 to 3 times too large."}, "notes": ["The gradients are for atoms at rest. Vzz is the tensor's principal value of largest size. A coupling is the size of eQVzz/h, for the isotope's tabulated quadrupole moment Q (Stone, IAEA, INDC(NDS)-0833, 2021). A site's number counts its element's sites in the structure's order.", "Spin–orbit coupling is left out, which can move the gradients at and beside Pt. In our tests it moved some heavy elements' by next to nothing, and Bi's in Bi₂Se₃ by over half.", "The gradients are those of the magnetic state, whose order, uneven filling of the orbitals or slight distortion can give a site a gradient or an asymmetry that the structure's symmetry forbids. Where it makes a site's atoms differ, the largest is given. An NQR line leaves out the hyperfine field of that order, which would split it.", "The remaining notes are on the crystal's structure and ground state.", "r²SCAN puts the magnetic metals Cr, Fe and Co too low in energy beside many of their compounds, so one that has been made can seem unstable, most of all where that element is among its competing phases.", "r²SCAN can give a metal moments that are too large, or that the real one lacks, and can choose the wrong order."], "caution": "Some of these results are doubtful; see the notes after them.", "values": {"sites": {"Fe": {"Vzz_1e21_V_per_m2": -1.15, "asymmetry": 0.97}, "Pt1": {"Vzz_1e21_V_per_m2": null}, "Pt2": {"Vzz_1e21_V_per_m2": null}, "As": {"Vzz_1e21_V_per_m2": 1.43, "asymmetry": 0.05, "Vzz_axis": "along c", "isotope": "75As", "quadrupole_coupling_size_MHz": 10.7, "highest_NQR_line_MHz": 5.37}}}, "structure": {"cell": {"a": 3.933, "c": 7.073}, "sites": [["Fe", "1a", 0, 0, 0], ["Pt", "1c", 0.5, 0.5, 0], ["Pt", "4i", 0, 0.5, 0.2728], ["As", "1d", 0.5, 0.5, 0.5]], "relaxed_in": "r²SCAN", "starting_structure": "a calculated one, made by putting other elements into a structure from the Materials Project or the Crystallography Open Database and relaxing it with the learned potential PET-OMat"}, "ground_state": {"method": "r²SCAN", "program": "dft", "energy_above_hull_meV_per_atom": 18, "magnetic_order": "antiferromagnetic"}, "notes_on_the_results": {"notes": ["In 10²¹ V/m², Vzz comes out as −6.63 (asymmetry 0.14) at Pt1 and +10.7 (asymmetry 0.10) at Pt2. That isn't given as a value, since it's what is left of large parts that cancel, on which our codes have disagreed.", "By Löwdin's projections, As's p orbital along the axis of Vzz holds 1.17 electrons, and the two across it 1.21 each on average. These counts move charge from anions to cations, so they compare only between sites with like neighbours, and to about 0.03 electron. In our tests an imbalance of under 0.2 electron followed the gradient poorly.", "At Fe, a coarser mesh of k-points may change the gradient by up to a quarter, or by 0.04 × 10²¹ V/m² where it is small.", "Where the asymmetry is near 1, Vzz's sign and axis say little."]}, "run_times": {"this_property": ["r²SCAN single point with electric field gradients, 2 runs (14 atoms, spin-polarised): 35 s (400 k-points) and 53 s (896 k-points) on 16 vCPUs (AMD EPYC).", "r²SCAN single point (14 atoms, 400 k-points, spin-polarised): 38 s on 16 vCPUs (AMD EPYC).", "Together these used 34 vCPU-minutes."]}}